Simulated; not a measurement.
{"formula": "Zr2RuPdSb2", "space_group": "I-42d", "property": "Seebeck coefficient against doping and temperature", "of": {"carriers": "holes"}, "method": {"name": "Boltzmann equation at a constant relaxation time, on HSE06's bands with spin–orbit coupling, as our own script fitted them to its levels and r²SCAN's", "program": "The DFT code and BoltzTraP2 26.3.1", "known_error": "In our tests on 16 doped crystals with gaps under 1 eV in r²SCAN, it missed 66 measured coefficients by 20 μV/K in the median, and nine in ten by under 70."}, "notes": ["BoltzTraP2 interpolated the bands from 202 k-points that symmetry leaves distinct, and misses further points near the edges by about 1 meV.", "In an intermetallic compound of a transition metal, HSE06 can make the gap far too wide.", "Each mass is that of one parabolic band with as many holes and the same conductivity or Seebeck coefficient. Those are of the holes alone, and count the undoped crystal's own among them.", "The values without an axis are for grains of all orientations side by side.", "While one sign of carrier conducts, the coefficient depends on how the relaxation time changes with energy, and not on its length. The second set of values has scattering in proportion to the density of states, which in doped crystals missed measurements by more, nearly always falling short, and sometimes had the wrong sign.", "Doping only moves the Fermi level in the static crystal's bands, which is crude at 10²¹ per cm³. Phonon drag and polarons are left out, and whether the crystal can be so doped or so heated isn't calculated."], "caution": "Some of these results are doubtful; see the notes after them.", "structure": {"cell": {"a": 6.336, "c": 12.638}, "sites": [["Zr", "8d", 0.2443, 0.25, 0.125], ["Ru", "4a", 0, 0, 0], ["Pd", "4b", 0, 0, 0.5], ["Sb", "8d", 0.7559, 0.25, 0.125]], "relaxed_in": "r²SCAN", "starting_structure": "a calculated one from the Open Quantum Materials Database"}, "values": {"net_doping_per_cm3": [1e+18, 1e+19, 1e+20, 1e+21], "seebeck_coefficient_microvolt_per_K": {"300 K": [518, 324, 155, 87], "600 K": [665, 468, 283, 152], "900 K": [709, 558, 365, 196]}, "seebeck_coefficient_with_scattering_by_density_of_states_microvolt_per_K": {"300 K": [436, 245, 89, -20], "600 K": [551, 354, 168, 29], "900 K": [558, 431, 239, 79]}, "seebeck_coefficient_by_axis_microvolt_per_K": {"a": {"300 K": [520, 325, 156, 94], "600 K": [671, 474, 289, 158], "900 K": [710, 565, 372, 202]}, "c": {"300 K": [516, 322, 153, 72], "600 K": [653, 456, 269, 136], "900 K": [708, 543, 350, 183]}}, "conductivity_over_relaxation_time_1e18_per_ohm_m_s": {"300 K": [0.043, 0.42, 4.0, 29], "600 K": [0.034, 0.34, 3.3, 26], "900 K": [0.029, 0.27, 2.7, 23]}, "conductivity_over_relaxation_time_by_axis_1e18_per_ohm_m_s": {"a": {"300 K": [0.042, 0.42, 4.0, 30], "600 K": [0.035, 0.34, 3.3, 28], "900 K": [0.03, 0.28, 2.8, 25]}, "c": {"300 K": [0.044, 0.43, 4.0, 27], "600 K": [0.033, 0.33, 3.2, 23], "900 K": [0.026, 0.25, 2.4, 20]}}, "undoped_seebeck_coefficient_microvolt_per_K": {"600 K": 37, "900 K": -8}, "undoped_seebeck_coefficient_with_scattering_by_density_of_states_microvolt_per_K": {"600 K": -114, "900 K": -241}, "undoped_seebeck_coefficient_by_axis_microvolt_per_K": {"a": {"600 K": -48, "900 K": -61}, "c": {"600 K": 258, "900 K": 147}}, "undoped_conductivity_over_relaxation_time_1e18_per_ohm_m_s": {"600 K": 0.00011, "900 K": 0.0091}, "undoped_conductivity_over_relaxation_time_by_axis_1e18_per_ohm_m_s": {"a": {"600 K": 0.00012, "900 K": 0.01}, "c": {"600 K": 9.2e-05, "900 K": 0.007}}, "undoped_carriers_of_each_sign_per_cm3": {"600 K": 1700000000000000.0, "900 K": 1.6e+17}, "fermi_level_below_the_valence_band_top_eV": {"300 K": [-0.08, -0.02, 0.06, 0.2], "600 K": [-0.25, -0.13, 0.0, 0.16], "900 K": [-0.45, -0.27, -0.09, 0.12]}, "conductivity_mass_in_electron_masses": {"300 K": [0.66, 0.67, 0.71, 0.97], "600 K": [0.82, 0.83, 0.86, 1.1], "900 K": [1.0, 1.0, 1.1, 1.2]}, "seebeck_mass_in_electron_masses": {"300 K": [1.2, 1.2, 1.4, 3.1], "600 K": [1.9, 1.9, 2.1, 3.1], "900 K": [2.6, 2.6, 2.6, 3.1]}, "highest_power_factor_over_relaxation_time_1e10_W_per_m_K2_s": {"300 K": 22, "600 K": 61, "900 K": 90}, "doping_at_that_power_factor_per_cm3": {"300 K": 1e+21, "600 K": 1e+21, "900 K": 1e+21}, "seebeck_coefficient_at_that_power_factor_microvolt_per_K": {"300 K": 87, "600 K": 152, "900 K": 196}, "with_a_coefficient_of_at_least_100_microvolt_per_K": {"highest_power_factor_over_relaxation_time_1e10_W_per_m_K2_s": {"300 K": 12}, "doping_at_that_power_factor_per_cm3": {"300 K": 3e+20}, "seebeck_coefficient_at_that_power_factor_microvolt_per_K": {"300 K": 101}}, "gap_of_these_bands_eV": 1.14}, "ground_state": {"method": "r²SCAN", "program": "dft", "energy_above_hull_meV_per_atom": 0, "magnetic_order": "none"}, "notes_on_the_results": {"notes": ["The bands are r²SCAN's, corrected by a fit to HSE06's own levels at 35 k-points. Near the edges the fit misses a point that is left out of it by about 5 meV, on average.", "The bands have a gap of 1.14 eV, against a gap of 0.94 eV in r²SCAN with spin–orbit coupling.", "Within 0.3 eV of their top, the valence bands have maxima at Γ (one valley, shared by 2 bands), at Γ (one valley, 0.17 eV lower), at the zone-boundary point k = (0.5, 0.5, 0) (one valley, in one spin–orbit branch, 0.20 eV lower), at the zone-boundary point k = (0.5, 0.5, 0) (2 valleys, shared by 3 bands of one spin, 0.20 eV lower) and further off at other points. Here k is in the reciprocal axes of the conventional cell. Valleys with a barrier of under 15 meV between them count as one. Where the coupling parts the spins, a valley that is named for a point may lie beside it.", "The undoped crystal's own electrons and holes change the coefficient by 10 μV/K or more up to 10¹⁸ per cm³ at 900 K, and the second set's often at heavier doping and lower temperature too. Those values hang on the gap, and on giving electrons and holes the same relaxation time.", "The undoped values hang on the gap, and the coefficient above all on the assumption that electrons and holes have the same relaxation time. At 600 K the two sets disagree even in its sign, so the bands alone don't settle it. At 600 K they hold only for a perfect crystal, since a real one's defects can outnumber so few carriers. At 600 K the coefficient can be tens of μV/K off, since the sums count no state over 18 kT from the Fermi level. At 300 K the gap is too wide for the sums to give them.", "The highest power factor is sought among the dopings of 10¹⁷ to 10²¹ per cm³ that give the coefficient the carriers' own sign, and leave the Fermi level within 0.5 eV of the gap. At 300, 600 and 900 K it is still rising at one of those limits. At 300 K its coefficient is under 100 μV/K in size, so the carriers' own conduction of heat would leave a poor thermoelectric.", "The remaining notes are on the crystal's structure and ground state.", "Without spin–orbit coupling, a narrow gap in r²SCAN of a compound of Sb, Te, Hg or Tl can be too wide as well as too narrow."]}, "run_times": {"this_property": ["r²SCAN+SOC single point with band energies, 8 runs (12 atoms, 75 k-points): from 29 s (bands at 5 k-points) to 63 s (bands at 47 k-points) on 16 vCPUs (Intel Xeon), summing to 5.6 min.", "Gaussian-process model of a hybrid's correction to the bands, 3 runs: 1 to 2 s each on 4 vCPUs (AMD EPYC), summing to 5 s.", "HSE06+SOC single point with band energies, 3 runs (12 atoms, 16 k-points, light settings): from 3.9 min (bands at 9 k-points) to 4.7 min (bands at 12 k-points) on 16 vCPUs (Intel Xeon), summing to 13 min.", "BoltzTraP2, band interpolation and Boltzmann transport (12 atoms, 30 bands, 202 irreducible k-points): 9 s on 4 vCPUs (AMD EPYC).", "BoltzTraP2, band interpolation and search for valleys (12 atoms, 30 bands, 202 irreducible k-points): 4 s on 4 vCPUs (AMD EPYC).", "Together these used 4.9 vCPU-hours."]}}